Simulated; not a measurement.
{"formula": "GaP", "space_group": "P6_3mc", "property": "Bader charges", "method": {"name": "r²SCAN, with Bader's analysis of the density", "program": "our DFT code", "known_error": "In our tests on over 100 crystals, our DFT code's and VASP's mean charges of an element differed by 0.01 e in the median, and by about 0.3 e at most, in perchlorates, where our DFT code's match a calculation with all the electrons."}, "notes": ["A Bader charge is not an oxidation state: in a salt it's usually smaller, and in an alloy it also counts how the atoms share the space.", "Our own script averages the atoms' charges, and gives any maximum of the density on a bond between two like atoms of a non-metal or metalloid to those atoms.", "The remaining notes are on the crystal's structure and ground state.", "The gap in r²SCAN is typically 20 to 30% too narrow, by our tests."], "structure": {"cell": {"a": 3.843, "c": 6.334}, "sites": [["Ga", "2b", "1/3", "2/3", 0], ["P", "2b", "1/3", "2/3", 0.3739]], "relaxed_in": "r²SCAN", "starting_structure": "a calculated one from the Open Quantum Materials Database"}, "values": {"mean_charges_e": {"Ga": 0.92, "P": -0.92}, "mean_basin_volumes_Å3": {"Ga": 14.7, "P": 25.8}}, "ground_state": {"method": "r²SCAN", "program": "our DFT code", "energy_above_hull_meV_per_atom": 10, "magnetic_order": "none"}, "notes_on_the_results": {"notes": ["The remaining notes are on the crystal's structure and ground state.", "The crystal lies 10 meV per atom above another structure of this formula, a measured one (COD 9008846) in space group F-43m."]}, "run_times": {"this_property": ["Our DFT code, r²SCAN single point with Bader charges (4 atoms, 600 k-points): 7 s on 4 vCPUs (AMD EPYC)."]}}